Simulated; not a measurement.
{"formula": "C17H18O3S", "space_group": "P-1", "property": "electric field gradients and quadrupole couplings", "method": {"name": "r²SCAN+rVV10", "program": "dft", "known_error": "In our tests on 74 crystals, 83 quadrupole couplings of various elements lay typically 10% from the measured ones, and within 25% four times in five, though small ones can be far off."}, "notes": ["The gradients are for atoms at rest. Vzz is the tensor's principal value of largest size. A coupling is the size of eQVzz/h, for the isotope's tabulated quadrupole moment Q (Stone, IAEA, INDC(NDS)-0833, 2021). A site's number counts its element's sites in the structure's order.", "Our tests had no ²H. Where water or a CH₃, NH₃ or NH₄ group turns, a measured coupling is an average, and can be far smaller.", "The remaining notes are on the crystal's structure and ground state.", "In a crystal of molecules, the gap in r²SCAN+rVV10 was typically 35 to 45% narrower than by G₀W₀ in our tests."], "caution": "Some of these results are doubtful; see the notes after them.", "structure": {"cell": {"a": 9.588, "b": 9.707, "c": 9.861, "alpha": 110.57, "beta": 105.67, "gamma": 112.33}, "sites": [["C", "2i", 0.0144, 0.2279, 0.1166], ["C", "2i", 0.0961, 0.8854, 0.7323], ["C", "2i", 0.1141, 0.4144, 0.8511], ["C", "2i", 0.121, 0.0037, 0.6779], ["C", "2i", 0.1513, 0.7706, 0.6878], ["C", "2i", 0.1933, 0.5251, 0.0197], ["C", "2i", 0.2041, 0.0095, 0.5831], ["C", "2i", 0.2068, 0.4297, 0.7644], ["C", "2i", 0.236, 0.7783, 0.5929], ["C", "2i", 0.2627, 0.8975, 0.5408], ["C", "2i", 0.3086, 0.6644, 0.5583], ["C", "2i", 0.3657, 0.6521, 0.1036], ["C", "2i", 0.3609, 0.1166, 0.2739], ["C", "2i", 0.3785, 0.5589, 0.8498], ["C", "2i", 0.4219, 0.0797, 0.1489], ["C", "2i", 0.4592, 0.6687, 0.0185], ["C", "2i", 0.4804, 0.7414, 0.7034], ["H", "2i", -0.0202, 0.3148, 0.7857], ["H", "2i", 0.0714, 0.1952, 0.0382], ["H", "2i", 0.1025, 0.7821, 0.9538], ["H", "2i", 0.1043, 0.3591, 0.2216], ["H", "2i", 0.0766, 0.0912, 0.7137], ["H", "2i", 0.1224, 0.5118, 0.0878], ["H", "2i", 0.1331, 0.6778, 0.7286], ["H", "2i", 0.1474, 0.3418, 0.6335], ["H", "2i", 0.2261, 0.1044, 0.5444], ["H", "2i", 0.2197, 0.539, 0.5397], ["H", "2i", 0.247, 0.1229, 0.244], ["H", "2i", 0.3284, 0.9007, 0.4672], ["H", "2i", 0.3495, 0.0618, 0.0321], ["H", "2i", 0.3839, 0.0711, 0.3586], ["H", "2i", 0.4202, 0.6184, 0.4227], ["H", "2i", 0.4274, 0.7355, 0.2354], ["H", "2i", 0.4053, 0.2362, 0.9163], ["H", "2i", 0.4825, 0.0053, 0.1434], ["O", "2i", 0.0218, 0.896, 0.8316], ["O", "2i", 0.3263, 0.639, 0.4153], ["O", "2i", 0.4163, 0.4185, 0.5896], ["S", "2i", 0.492, 0.4135, 0.2507]], "relaxed_in": "r²SCAN+rVV10", "starting_structure": "a measured one from the Crystallography Open Database"}, "values": {"sites": {"C1": {"Vzz_1e21_V_per_m2": 4.68, "asymmetry": 0.09}, "C2": {"Vzz_1e21_V_per_m2": -3.57, "asymmetry": 0.07}, "C3": {"Vzz_1e21_V_per_m2": 2.99, "asymmetry": 0.11}, "C4": {"Vzz_1e21_V_per_m2": 2.03, "asymmetry": 0.34}, "C5": {"Vzz_1e21_V_per_m2": 1.68, "asymmetry": 0.19}, "C6": {"Vzz_1e21_V_per_m2": 3.3, "asymmetry": 0.04}, "C7": {"Vzz_1e21_V_per_m2": 3.2, "asymmetry": 0.04}, "C8": {"Vzz_1e21_V_per_m2": 3.0, "asymmetry": 0.15}, "C9": {"Vzz_1e21_V_per_m2": 2.84, "asymmetry": 0.34}, "C10": {"Vzz_1e21_V_per_m2": 2.23, "asymmetry": 0.09}, "C11": {"Vzz_1e21_V_per_m2": 2.88, "asymmetry": 0.53}, "C12": {"Vzz_1e21_V_per_m2": 3.22, "asymmetry": 0.04}, "C13": {"Vzz_1e21_V_per_m2": 1.84, "asymmetry": 0.34}, "C14": {"Vzz_1e21_V_per_m2": -2.27, "asymmetry": 0.4}, "C15": {"Vzz_1e21_V_per_m2": 1.85, "asymmetry": 0.31}, "C16": {"Vzz_1e21_V_per_m2": 3.02, "asymmetry": 0.16}, "C17": {"Vzz_1e21_V_per_m2": -2.64, "asymmetry": 0.67}, "H1": {"Vzz_1e21_V_per_m2": 2.85, "asymmetry": 0.06, "isotope": "2H", "quadrupole_coupling_size_MHz": 0.197, "highest_NQR_line_MHz": 0.151}, "H2": {"Vzz_1e21_V_per_m2": 2.76, "asymmetry": 0.09, "isotope": "2H", "quadrupole_coupling_size_MHz": 0.191, "highest_NQR_line_MHz": 0.148}, "H3": {"Vzz_1e21_V_per_m2": 2.67, "asymmetry": 0.09, "isotope": "2H", "quadrupole_coupling_size_MHz": 0.184, "highest_NQR_line_MHz": 0.142}, "H4": {"Vzz_1e21_V_per_m2": 2.56, "asymmetry": 0.09, "isotope": "2H", "quadrupole_coupling_size_MHz": 0.177, "highest_NQR_line_MHz": 0.137}, "H5": {"Vzz_1e21_V_per_m2": 2.9, "asymmetry": 0.07, "isotope": "2H", "quadrupole_coupling_size_MHz": 0.201, "highest_NQR_line_MHz": 0.154}, "H6": {"Vzz_1e21_V_per_m2": 2.89, "asymmetry": 0.04, "isotope": "2H", "quadrupole_coupling_size_MHz": 0.199, "highest_NQR_line_MHz": 0.151}, "H7": {"Vzz_1e21_V_per_m2": 2.86, "asymmetry": 0.1, "isotope": "2H", "quadrupole_coupling_size_MHz": 0.198, "highest_NQR_line_MHz": 0.153}, "H8": {"Vzz_1e21_V_per_m2": 2.81, "asymmetry": 0.05, "isotope": "2H", "quadrupole_coupling_size_MHz": 0.194, "highest_NQR_line_MHz": 0.148}, "H9": {"Vzz_1e21_V_per_m2": 2.8, "asymmetry": 0.06, "isotope": "2H", "quadrupole_coupling_size_MHz": 0.193, "highest_NQR_line_MHz": 0.148}, "H10": {"Vzz_1e21_V_per_m2": 2.54, "asymmetry": 0.04, "isotope": "2H", "quadrupole_coupling_size_MHz": 0.175, "highest_NQR_line_MHz": 0.134}, "H11": {"Vzz_1e21_V_per_m2": 2.81, "asymmetry": 0.07, "isotope": "2H", "quadrupole_coupling_size_MHz": 0.194, "highest_NQR_line_MHz": 0.149}, "H12": {"Vzz_1e21_V_per_m2": 2.92, "asymmetry": 0.06, "isotope": "2H", "quadrupole_coupling_size_MHz": 0.202, "highest_NQR_line_MHz": 0.155}, "H13": {"Vzz_1e21_V_per_m2": 2.89, "asymmetry": 0.05, "isotope": "2H", "quadrupole_coupling_size_MHz": 0.2, "highest_NQR_line_MHz": 0.152}, "H14": {"Vzz_1e21_V_per_m2": 2.92, "asymmetry": 0.06, "isotope": "2H", "quadrupole_coupling_size_MHz": 0.202, "highest_NQR_line_MHz": 0.155}, "H15": {"Vzz_1e21_V_per_m2": 3.25, "asymmetry": 0.18, "isotope": "2H", "quadrupole_coupling_size_MHz": 0.224, "highest_NQR_line_MHz": 0.178}, "H16": {"Vzz_1e21_V_per_m2": 2.85, "asymmetry": 0.04, "isotope": "2H", "quadrupole_coupling_size_MHz": 0.197, "highest_NQR_line_MHz": 0.15}, "H17": {"Vzz_1e21_V_per_m2": 2.82, "asymmetry": 0.06, "isotope": "2H", "quadrupole_coupling_size_MHz": 0.195, "highest_NQR_line_MHz": 0.149}, "H18": {"Vzz_1e21_V_per_m2": 2.89, "asymmetry": 0.06, "isotope": "2H", "quadrupole_coupling_size_MHz": 0.199, "highest_NQR_line_MHz": 0.153}, "O1": {"Vzz_1e21_V_per_m2": 17.2, "asymmetry": 0.7, "Vzz_axis": "at 30° to its shortest bond (to C)", "isotope": "17O", "quadrupole_coupling_size_MHz": 10.6, "highest_NQR_line_MHz": 2.95}, "O2": {"Vzz_1e21_V_per_m2": 16.5, "asymmetry": 0.97, "isotope": "17O", "quadrupole_coupling_size_MHz": 10.2, "highest_NQR_line_MHz": 2.71}, "O3": {"Vzz_1e21_V_per_m2": 16.2, "asymmetry": 0.09, "Vzz_axis": "towards a neighbouring S", "isotope": "17O", "quadrupole_coupling_size_MHz": 10.1, "highest_NQR_line_MHz": 3.01}, "S": {"Vzz_1e21_V_per_m2": -19.0, "asymmetry": 0.28, "isotope": "33S", "quadrupole_coupling_size_MHz": 31.8, "highest_NQR_line_MHz": 16.1}}}, "ground_state": {"method": "r²SCAN+rVV10", "program": "dft", "energy_above_hull_meV_per_atom": 217, "magnetic_order": "none"}, "notes_on_the_results": {"notes": ["By Löwdin's projections, O1's p orbital along the axis of Vzz holds 1.25 electrons, and the two across it 1.73 each on average; O2's p orbital along the axis of Vzz holds 1.32 electrons, and the two across it 1.80 each on average; O3's p orbital along the axis of Vzz holds 1.37 electrons, and the two across it 1.79 each on average. These counts move charge from anions to cations, so they compare only between sites with like neighbours, and to about 0.03 electron. In our tests such counts followed large changes of a gradient, but not always those of about 10%.", "Where the asymmetry is near 1, Vzz's sign and axis say little.", "The remaining notes are on the crystal's structure and ground state.", "Its volume ends 6% smaller than in the measured structure from which it began. The calculation leaves out thermal and zero-point expansion."]}, "run_times": {"this_property": ["r²SCAN+rVV10 single point with electric field gradients (78 atoms, 4×4×4 k-mesh): 19 s on 16 vCPUs (AMD EPYC).", "r²SCAN+rVV10 single point (78 atoms, 4×4×4 k-mesh): 51 s on 16 vCPUs (AMD EPYC).", "Together these used 19 vCPU-minutes."]}}